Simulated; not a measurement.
{"material": "amorphous Si₆₉La₃₁ oxynitride with 25% N", "family": "silicate glasses and oxynitrides", "design": {"base": "Si", "second": "La", "second_percent": 31, "third": null, "third_percent": 0, "fourth": null, "fourth_percent": 0, "nitrogen": 25}, "nominal_atomic_percent": {"La": 11.74, "N": 15.53, "O": 46.59, "Si": 26.14}, "method": "One cell of this glass, which learned potentials quenched from the melt and DFT then relaxed. One cell's values scatter about the glass's. Springs kept the hot anions from pairing. So fast a quench leaves more disorder than a real glass has, and the composition may really crystallise or unmix. VASP then calculated the cells in r²SCAN+rVV10 at one k-point, without spin. A cell counts as relaxed if no force is over 0.15 eV/Å. A learned potential proposes how the ions follow a strain or a field, and directions in which it slides are pinned. That can leave one cell's modulus a fifth too high. The moduli are Voigt's averages, an upper bound. Neighbours are counted within 1.32 times the cation's usual distance to its three nearest anions, and their means are over the cations. The mean bond length averages each kind of bond's median. The formation energy is from the elements' crystals and molecules, whose runs had their own cutoff and k-meshes, with no correction. The electrons' responses are plain r²SCAN's. The spectrum is of independent electrons on a finer mesh, with the empty bands raised by HSE06's shift. Tauc's line is fitted where α is 30,000 to 200,000 per cm, and no gap is given where it ends well below the cells' lowest transitions. The index is at 633 nm, from ε∞ in a finite field, with that spectrum's dispersion.", "check_against_measurements": {"summary": "Against measurements on dense films and bulk glasses of oxides and oxynitrides, this method's mean error, and its root-mean-square error in a change, were: density 1% low and 5% (45 cases); Young's modulus 18% low and 21% (29 cases); index 1% high and 3% (34 cases); dielectric constant κ 3% low and 37% (76 cases); Tauc gap 13% low and 23% (31 cases, and 1 with no value). Over amorphous materials of all sorts, they were 1% high and 2% for 50 bond lengths, and 1% high and 13% for 53 coordination numbers. No formation energy or thermal conductivity was compared.", "properties": {"density": {"bar": "met", "least_change_taken_as_resolved": "12%"}, "Young's modulus": {"bar": "missed, with an error in a change of 21% (23% among films), against a bar of 11% and 64% for predicting no change", "least_change_taken_as_resolved": "26%"}, "refractive index": {"bar": "missed, with an error in a change of 4.1% among films, against a bar of 3.5% and 19% for predicting no change", "least_change_taken_as_resolved": "7%"}, "dielectric constant κ": {"bar": "missed, with an error in a change of 37% (45% among films), against a bar of 15% and 90% for predicting no change", "least_change_taken_as_resolved": "57%"}, "Tauc gap": {"bar": "missed, with an error in a change of 23%, against a bar of 9% and 39% for predicting no change", "least_change_taken_as_resolved": "26%"}, "mean bond length": {"bar": "missed, with an error in a change of 2.7% among films, against a bar of 2% and 22% for predicting no change", "least_change_taken_as_resolved": "4%"}, "mean coordination number": {"bar": "missed, with an error in a change of 13% (15% among films), against a bar of 10% and 69% for predicting no change", "least_change_taken_as_resolved": "17%"}}}, "known_limit": "In the comparison with measurements, five of nine films with much La or Zr had a calculated κ of 1.6 to 1.8 times the measured one, though two of LaLuO₃ had a third too little. So a rise in κ that comes from adding either may not be real.", "atoms_in_the_cell": {"La": 12, "N": 16, "O": 46, "Si": 26}, "density_g_per_cm3": 3.933, "youngs_modulus_gpa": 93.186, "mean_coordination": 4.921, "mean_bond_length_angstrom": 2.064, "formation_energy_ev_per_atom": -2.723, "bulk_modulus_gpa": 75.428, "shear_modulus_gpa": 36.004, "failures": [], "structure_from_the_learned_potential": {"cubic_cell_side_angstrom": 11.239, "positions_angstrom": {"La": [[11.025, 2.686, 1.971], [10.23, 10.007, 1.318], [8.709, 7.1, 4.604], [3.135, 5.309, 3.386], [0.101, 10.475, 6.6], [4.623, 8.811, 4.375], [1.583, 0.419, 9.973], [4.988, 3.508, 8.514], [4.367, 1.279, 2.062], [8.522, 4.68, 10.216], [10.294, 7.755, 8.99], [3.656, 11.211, 7.076]], "N": [[0.411, 7.734, 1.611], [1.041, 6.535, 10.827], [11.148, 7.397, 4.203], [1.817, 1.085, 3.208], [5.421, 2.739, 3.752], [4.573, 6.366, 1.141], [0.752, 8.144, 6.95], [3.7, 8.037, 7.422], [7.809, 0.45, 4.814], [5.069, 8.398, 10.092], [5.697, 1.884, 6.611], [1.686, 5.915, 8.195], [7.361, 10.656, 6.964], [4.817, 4.368, 6.038], [9.57, 6.964, 0.019], [7.926, 9.02, 1.179]], "O": [[7.095, 8.901, 4.715], [5.791, 4.367, 10.615], [2.065, 6.437, 5.698], [3.199, 3.64, 1.636], [6.422, 4.375, 1.861], [10.626, 0.493, 10.996], [2.915, 8.486, 0.482], [0.608, 9.302, 10.693], [8.233, 0.205, 0.293], [7.224, 4.42, 8.189], [9.48, 9.393, 5.454], [8.038, 2.618, 3.032], [5.262, 10.856, 5.318], [5.525, 6.256, 8.437], [1.383, 3.592, 3.962], [3.62, 1.863, 11.038], [10.87, 4.906, 1.436], [7.106, 6.356, 0.279], [2.386, 10.252, 5.131], [6.872, 0.215, 2.364], [2.642, 2.081, 8.033], [6.863, 6.333, 6.265], [2.705, 4.272, 10.21], [0.957, 9.74, 3.029], [8.464, 6.756, 2.499], [0.631, 3.668, 7.131], [7.124, 9.974, 9.513], [3.482, 6.684, 9.881], [5.064, 6.455, 4.314], [7.11, 4.769, 4.38], [0.131, 1.303, 8.262], [3.368, 2.153, 5.224], [10.451, 5.131, 8.927], [1.791, 10.479, 8.108], [2.571, 7.618, 3.32], [10.735, 5.876, 6.408], [1.052, 1.549, 5.845], [1.175, 2.559, 0.209], [5.671, 10.559, 0.351], [9.193, 2.664, 11.118], [8.552, 0.924, 9.099], [9.585, 0.603, 2.71], [4.611, 10.974, 9.183], [8.192, 6.855, 8.511], [9.558, 9.857, 8.38], [3.62, 10.397, 2.831]], "Si": [[6.753, 3.625, 3.253], [1.365, 8.117, 0.23], [1.879, 2.163, 4.514], [4.161, 7.527, 0.05], [0.486, 7.011, 5.684], [4.894, 2.795, 5.379], [5.859, 5.436, 5.286], [1.023, 8.058, 3.159], [2.11, 5.725, 9.81], [5.84, 5.342, 0.673], [5.577, 10.032, 10.011], [8.102, 0.973, 3.243], [1.144, 2.183, 7.398], [0.215, 5.085, 7.686], [8.018, 10.047, 5.436], [8.208, 7.352, 1.028], [6.477, 0.547, 5.96], [8.159, 10.677, 8.461], [2.194, 10.719, 3.582], [2.232, 7.271, 7.172], [7.038, 5.991, 7.855], [7.16, 10.479, 1.036], [10.959, 6.348, 0.782], [9.187, 1.149, 10.593], [4.52, 7.488, 8.745], [2.687, 3.134, 0.196]]}}, "structure_relaxed_by_dft": {"cubic_cell_side_angstrom": 11.233, "positions_angstrom": {"La": [[10.973, 2.669, 1.984], [10.199, 9.94, 1.284], [8.697, 7.08, 4.59], [3.115, 5.296, 3.453], [0.1, 10.482, 6.606], [4.653, 8.81, 4.346], [1.587, 0.427, 9.98], [4.976, 3.5, 8.52], [4.37, 1.305, 2.064], [8.556, 4.672, 10.235], [10.33, 7.743, 8.985], [3.627, 0.003, 7.032]], "N": [[0.421, 7.713, 1.617], [1.032, 6.548, 10.812], [11.128, 7.388, 4.2], [1.77, 1.094, 3.197], [5.469, 2.724, 3.755], [4.582, 6.343, 1.139], [0.781, 8.155, 6.936], [3.722, 8.023, 7.389], [7.792, 0.45, 4.794], [5.05, 8.408, 10.083], [5.667, 1.866, 6.613], [1.688, 5.906, 8.182], [7.405, 10.664, 6.951], [4.822, 4.369, 6.018], [9.56, 7.041, 0.026], [7.836, 8.999, 1.257]], "O": [[7.113, 8.886, 4.711], [5.769, 4.321, 10.61], [2.048, 6.406, 5.686], [3.166, 3.662, 1.662], [6.45, 4.344, 1.84], [10.628, 0.48, 11.008], [2.933, 8.469, 0.509], [0.646, 9.322, 10.712], [8.249, 0.136, 0.275], [7.249, 4.413, 8.219], [9.5, 9.402, 5.429], [8.092, 2.631, 3.034], [5.265, 10.822, 5.344], [5.548, 6.258, 8.452], [1.343, 3.603, 3.979], [3.581, 1.863, 11.059], [10.8, 4.899, 1.38], [7.109, 6.325, 0.268], [2.36, 10.26, 5.115], [6.861, 0.275, 2.328], [2.646, 2.128, 8.027], [6.89, 6.314, 6.279], [2.677, 4.275, 10.23], [0.954, 9.737, 2.993], [8.481, 6.712, 2.485], [0.607, 3.677, 7.076], [7.105, 9.971, 9.495], [3.476, 6.677, 9.868], [5.092, 6.464, 4.316], [7.135, 4.773, 4.374], [0.134, 1.324, 8.274], [3.372, 2.178, 5.166], [10.483, 5.095, 8.958], [1.788, 10.487, 8.11], [2.566, 7.61, 3.344], [10.702, 5.915, 6.443], [1.076, 1.535, 5.854], [1.139, 2.563, 0.227], [5.648, 10.59, 0.333], [9.157, 2.636, 11.142], [8.548, 0.915, 9.102], [9.579, 0.569, 2.695], [4.604, 10.983, 9.139], [8.228, 6.851, 8.513], [9.565, 9.838, 8.395], [3.611, 10.421, 2.812]], "Si": [[6.785, 3.625, 3.244], [1.383, 8.113, 0.247], [1.863, 2.166, 4.5], [4.172, 7.507, 0.049], [0.477, 7.026, 5.683], [4.906, 2.795, 5.367], [5.88, 5.435, 5.289], [1.018, 8.056, 3.161], [2.097, 5.728, 9.801], [5.835, 5.315, 0.667], [5.555, 10.039, 9.991], [8.104, 0.978, 3.232], [1.14, 2.204, 7.397], [0.218, 5.083, 7.683], [8.032, 10.05, 5.426], [8.177, 7.351, 1.031], [6.482, 0.547, 5.966], [8.161, 10.661, 8.458], [2.173, 10.728, 3.56], [2.252, 7.264, 7.151], [7.062, 5.986, 7.876], [7.127, 10.476, 1.038], [10.931, 6.363, 0.774], [9.185, 1.124, 10.598], [4.523, 7.488, 8.731], [2.65, 3.144, 0.222]]}}, "run_times": ["melt and quench on the learned potential PET-MAD-S 1.6 (with VASP's single points, to correct its pressure), 6 runs (100 to 103 atoms): 8,063 to 8,681 s each on 4 vCPUs (AMD EPYC).", "r²SCAN+rVV10 relaxation in VASP, 6 runs (100 to 103 atoms): 545 to 1,357 s each on 16 vCPUs (AMD EPYC, Intel Xeon).", "r²SCAN response to a field in VASP, 4 runs (103 atoms): 1,568 to 2,283 s each on 16 vCPUs (AMD EPYC, Intel Xeon).", "r²SCAN+rVV10 force constants in VASP, 4 runs (103 atoms): 837 to 1,593 s each on 16 vCPUs (AMD EPYC).", "r²SCAN+rVV10 elastic constants in VASP, 6 runs (100 to 103 atoms): 950 to 3,047 s each on 16 vCPUs (AMD EPYC).", "HSE06 levels in VASP, 4 runs (103 atoms): 201 to 342 s each on 16 vCPUs (AMD EPYC).", "r²SCAN optical spectrum in VASP, 4 runs (103 atoms): 750 to 1,220 s each on 16 vCPUs (AMD EPYC)."]}